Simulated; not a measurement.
{"material": "amorphous Si₈₁Y₁₄Al₅ oxynitride with 56% N", "family": "silicate glasses and oxynitrides", "design": {"base": "Si", "second": "Y", "second_percent": 14, "third": "Al", "third_percent": 5, "fourth": null, "fourth_percent": 0, "nitrogen": 56}, "nominal_atomic_percent": {"Al": 2.01, "N": 33.49, "O": 26.32, "Si": 32.55, "Y": 5.63}, "method": "One cell of this glass, which learned potentials quenched from the melt and DFT then relaxed. One cell's values scatter about the glass's. Springs kept the hot anions from pairing. So fast a quench leaves more disorder than a real glass has, and the composition may really crystallise or unmix. VASP then calculated the cells in r²SCAN+rVV10 at one k-point, without spin. A cell counts as relaxed if no force is over 0.15 eV/Å. A learned potential proposes how the ions follow a strain or a field, and directions in which it slides are pinned. That can leave one cell's modulus a fifth too high. The moduli are Voigt's averages, an upper bound. Neighbours are counted within 1.32 times the cation's usual distance to its three nearest anions, and their means are over the cations. The mean bond length averages each kind of bond's median. The formation energy is from the elements' crystals and molecules, whose runs had their own cutoff and k-meshes, with no correction. The electrons' responses are plain r²SCAN's. The spectrum is of independent electrons on a finer mesh, with the empty bands raised by HSE06's shift. Tauc's line is fitted where α is 30,000 to 200,000 per cm, and no gap is given where it ends well below the cells' lowest transitions. The index is at 633 nm, from ε∞ in a finite field, with that spectrum's dispersion.", "check_against_measurements": {"summary": "Against measurements on dense films and bulk glasses of oxides and oxynitrides, this method's mean error, and its root-mean-square error in a change, were: density 1% low and 5% (45 cases); Young's modulus 18% low and 21% (29 cases); index 1% high and 3% (34 cases); dielectric constant κ 3% low and 37% (76 cases); Tauc gap 13% low and 23% (31 cases, and 1 with no value). Over amorphous materials of all sorts, they were 1% high and 2% for 50 bond lengths, and 1% high and 13% for 53 coordination numbers. No formation energy or thermal conductivity was compared.", "properties": {"density": {"bar": "met", "least_change_taken_as_resolved": "12%"}, "Young's modulus": {"bar": "missed, with an error in a change of 21% (23% among films), against a bar of 11% and 64% for predicting no change", "least_change_taken_as_resolved": "26%"}, "refractive index": {"bar": "missed, with an error in a change of 4.1% among films, against a bar of 3.5% and 19% for predicting no change", "least_change_taken_as_resolved": "7%"}, "dielectric constant κ": {"bar": "missed, with an error in a change of 37% (45% among films), against a bar of 15% and 90% for predicting no change", "least_change_taken_as_resolved": "45%"}, "Tauc gap": {"bar": "missed, with an error in a change of 23%, against a bar of 9% and 39% for predicting no change", "least_change_taken_as_resolved": "26%"}, "mean bond length": {"bar": "missed, with an error in a change of 2.7% among films, against a bar of 2% and 22% for predicting no change", "least_change_taken_as_resolved": "4%"}, "mean coordination number": {"bar": "missed, with an error in a change of 13% (15% among films), against a bar of 10% and 69% for predicting no change", "least_change_taken_as_resolved": "17%"}}}, "atoms_in_the_cell": {"Al": 2, "N": 34, "O": 27, "Si": 33, "Y": 6}, "density_g_per_cm3": 3.144, "youngs_modulus_gpa": 135.003, "mean_coordination": 4.22, "mean_bond_length_angstrom": 1.83, "formation_energy_ev_per_atom": -1.929, "static_dielectric_constant": 8.742, "refractive_index": 1.867, "tauc_gap_ev": 4.309, "bulk_modulus_gpa": 93.644, "shear_modulus_gpa": 53.584, "electronic_dielectric_constant": 3.393, "hse06_gap_between_levels_at_gamma_ev": 4.073, "failures": [], "structure_from_the_learned_potential": {"cubic_cell_side_angstrom": 10.884, "positions_angstrom": {"Al": [[9.005, 3.181, 2.927], [10.58, 7.559, 9.759]], "N": [[0.285, 0.106, 3.246], [8.138, 5.826, 4.3], [0.899, 2.986, 9.541], [0.917, 10.334, 5.98], [1.681, 5.596, 6.003], [9.253, 4.453, 1.462], [10.031, 8.699, 4.714], [3.429, 10.608, 4.937], [5.919, 1.879, 5.954], [0.465, 1.126, 1.016], [0.718, 6.087, 2.209], [2.095, 2.696, 6.956], [4.589, 2.984, 1.696], [2.573, 4.956, 8.603], [4.946, 5.934, 9.738], [1.879, 8.637, 3.31], [8.089, 7.84, 2.828], [5.409, 0.502, 0.566], [2.981, 10.823, 2.103], [2.547, 4.396, 0.525], [1.191, 0.575, 9.067], [3.532, 7.058, 1.504], [10.386, 2.028, 7.098], [5.57, 1.385, 3.277], [4.692, 8.845, 3.35], [0.196, 5.476, 10.315], [10.265, 3.659, 4.229], [7.556, 7.928, 5.824], [3.121, 6.36, 3.887], [2.898, 1.683, 0.068], [9.866, 6.635, 8.3], [9.515, 7.269, 0.403], [4.267, 6.304, 6.822], [2.241, 2.281, 3.323]], "O": [[4.619, 3.449, 4.376], [7.449, 3.287, 3.94], [5.448, 8.24, 0.145], [0.189, 4.685, 7.592], [8.505, 4.045, 6.39], [7.184, 10.511, 6.394], [4.772, 3.262, 9.899], [7.06, 8.864, 8.409], [5.524, 0.731, 8.217], [10.628, 8.628, 2.193], [9.022, 10.116, 1.23], [3.278, 10.066, 10.273], [2.898, 9.882, 7.761], [7.172, 2.737, 1.209], [5.751, 6.449, 3.647], [7.199, 4.504, 10.22], [3.246, 7.513, 9.47], [9.139, 3.802, 8.888], [2.83, 8.223, 5.835], [7.867, 1.825, 7.887], [0.882, 8.832, 9.57], [9.395, 9.499, 7.258], [5.919, 4.254, 7.867], [10.038, 6.077, 5.614], [6.829, 5.45, 1.652], [9.03, 1.504, 2.534], [0.584, 7.902, 6.859]], "Si": [[8.664, 7.615, 4.539], [3.019, 6.648, 5.64], [3.655, 3.206, 0.321], [0.313, 9.263, 3.547], [1.266, 1.592, 10.468], [6.709, 1.019, 7.138], [10.639, 9.172, 6.272], [7.658, 4.281, 0.857], [0.863, 1.988, 8.097], [3.231, 9.702, 3.43], [4.425, 7.215, 3.03], [9.025, 2.894, 7.522], [1.629, 4.486, 10.063], [4.279, 7.184, 10.804], [10.339, 5.806, 1.041], [1.998, 9.935, 9.146], [3.716, 0.273, 0.586], [9.253, 4.727, 5.065], [2.528, 9.782, 6.146], [1.6, 0.94, 2.353], [3.765, 6.233, 8.499], [5.785, 4.532, 9.468], [0.081, 6.372, 6.902], [9.996, 0.427, 1.886], [9.159, 8.46, 1.581], [1.807, 4.376, 7.193], [5.852, 1.802, 1.556], [7.831, 9.077, 7.046], [6.097, 2.587, 4.451], [3.974, 2.456, 3.192], [7.231, 6.323, 2.935], [10.087, 5.087, 8.944], [2.064, 7.088, 2.502]], "Y": [[1.456, 4.544, 3.635], [5.696, 9.855, 9.731], [5.675, 10.37, 4.629], [4.383, 2.567, 7.635], [6.432, 5.916, 6.204], [0.618, 1.552, 5.18]]}}, "structure_relaxed_by_dft": {"cubic_cell_side_angstrom": 10.856, "positions_angstrom": {"Al": [[8.984, 3.167, 2.909], [10.521, 7.548, 9.727]], "N": [[0.283, 0.101, 3.23], [8.113, 5.803, 4.285], [0.909, 2.984, 9.513], [0.928, 10.318, 5.982], [1.667, 5.585, 5.97], [9.231, 4.44, 1.451], [10.003, 8.687, 4.718], [3.448, 10.581, 4.929], [5.933, 1.879, 5.95], [0.457, 1.128, 1.008], [0.701, 6.079, 2.198], [2.091, 2.697, 6.936], [4.585, 2.982, 1.695], [2.539, 4.986, 8.581], [4.93, 5.926, 9.696], [1.87, 8.626, 3.293], [8.058, 7.821, 2.829], [5.399, 0.5, 0.564], [2.976, 10.796, 2.104], [2.539, 4.402, 0.532], [1.207, 0.572, 9.037], [3.519, 7.036, 1.486], [10.36, 2.025, 7.075], [5.565, 1.376, 3.275], [4.696, 8.811, 3.333], [0.191, 5.478, 10.285], [10.249, 3.645, 4.216], [7.528, 7.895, 5.823], [3.108, 6.346, 3.864], [2.889, 1.687, 0.083], [9.81, 6.625, 8.269], [9.464, 7.253, 0.394], [4.246, 6.284, 6.791], [2.242, 2.278, 3.315]], "O": [[4.616, 3.443, 4.385], [7.44, 3.287, 3.933], [5.46, 8.211, 0.165], [0.179, 4.691, 7.571], [8.479, 4.028, 6.384], [7.168, 10.466, 6.382], [4.764, 3.258, 9.871], [7.039, 8.835, 8.412], [5.494, 0.714, 8.196], [10.578, 8.59, 2.201], [8.985, 10.09, 1.224], [3.265, 10.042, 10.258], [2.919, 9.844, 7.746], [7.165, 2.727, 1.198], [5.725, 6.409, 3.647], [7.186, 4.504, 10.18], [3.26, 7.535, 9.43], [9.121, 3.779, 8.88], [2.822, 8.204, 5.802], [7.849, 1.799, 7.895], [0.874, 8.802, 9.558], [9.374, 9.468, 7.262], [5.9, 4.251, 7.828], [9.995, 6.076, 5.588], [6.801, 5.434, 1.636], [8.994, 1.486, 2.538], [0.595, 7.88, 6.858]], "Si": [[8.646, 7.585, 4.542], [3.009, 6.631, 5.612], [3.646, 3.208, 0.325], [0.305, 9.236, 3.541], [1.267, 1.592, 10.437], [6.697, 1.0, 7.131], [10.623, 9.155, 6.273], [7.642, 4.271, 0.844], [0.867, 1.982, 8.073], [3.235, 9.678, 3.423], [4.416, 7.184, 3.009], [8.997, 2.875, 7.514], [1.624, 4.491, 10.039], [4.28, 7.169, 10.771], [10.3, 5.799, 1.031], [2.0, 9.895, 9.123], [3.71, 0.279, 0.595], [9.222, 4.707, 5.05], [2.538, 9.765, 6.133], [1.601, 0.943, 2.342], [3.745, 6.237, 8.464], [5.773, 4.526, 9.434], [0.062, 6.36, 6.884], [9.968, 0.423, 1.876], [9.112, 8.434, 1.576], [1.8, 4.378, 7.168], [5.846, 1.795, 1.553], [7.815, 9.034, 7.046], [6.095, 2.57, 4.446], [3.976, 2.448, 3.19], [7.207, 6.304, 2.924], [10.045, 5.085, 8.922], [2.05, 7.083, 2.485]], "Y": [[1.456, 4.531, 3.606], [5.668, 9.824, 9.714], [5.705, 10.302, 4.597], [4.377, 2.548, 7.604], [6.403, 5.866, 6.161], [0.628, 1.559, 5.171]]}}, "run_times": ["melt and quench on the learned potential PET-MAD-S 1.6 (with VASP's single points, to correct its pressure), 6 runs (97 to 102 atoms): 4,097 to 6,505 s each on 4 vCPUs (AMD EPYC, Intel Xeon).", "r²SCAN+rVV10 relaxation in VASP, 6 runs (97 to 102 atoms): 164 to 439 s each on 16 vCPUs (AMD EPYC, Intel Xeon).", "r²SCAN response to a field in VASP, 4 runs (97 to 102 atoms): 636 to 1,501 s each on 16 vCPUs (AMD EPYC, Intel Xeon).", "r²SCAN+rVV10 force constants in VASP, 4 runs (97 to 102 atoms): 346 to 891 s each on 16 vCPUs (AMD EPYC).", "r²SCAN+rVV10 elastic constants in VASP, 6 runs (97 to 102 atoms): 531 to 984 s each on 16 vCPUs (AMD EPYC, Intel Xeon).", "HSE06 levels in VASP, 4 runs (97 to 102 atoms): 83 to 101 s each on 16 vCPUs (AMD EPYC, Intel Xeon).", "r²SCAN optical spectrum in VASP, 4 runs (97 to 102 atoms): 305 to 882 s each on 16 vCPUs (AMD EPYC, Intel Xeon)."]}